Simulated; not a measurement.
{"formula": "Y5PdIn4", "space_group": "P4/mmm", "property": "relaxed structure and formation energy", "method": {"name": "r²SCAN", "program": "dft", "known_error": "On alloys and other crystals with few anions or none in our tests, it missed measured formation enthalpies by 0.05 eV per atom and volumes by 1.5% on average. Its competing phases and elements may have used any of our builds. Put on one zero, their energies agreed within 0.13 meV per atom in nine of ten, but about one magnetic run in fifty ended in another state."}, "notes": ["A learned potential took the relaxation's first steps, and DFT finished it. No distortion of lower symmetry was looked for, except any that an order of spins or orbitals brings, so the crystal may be unstable against one.", "The hull is built from a list of measured and predicted phases of these elements, in the same method. Most of those were relaxed by a learned potential and then loosely by DFT, which in a few left the potential's cell as it was.", "In our tests the cohesive energies of 22 transition metals missed by 0.4 eV per atom on average, and a compound carries its elements' errors in proportion.", "The states at the Fermi level are averaged over about 0.1 eV.", "A label such as Y1 counts that element's sites, in the structure's order.", "The formation energy is relative to hcp Y (ferromagnetic in r²SCAN, unlike the real metal; the moments lower that metal by about 40 meV per Y atom), fcc Pd (ferromagnetic in r²SCAN, unlike the real metal; the moments lower that metal by about 10 meV per Pd atom) and tetragonal In.", "Our list of phases has no other structure of this formula, so none was compared."], "caution": "Some of these results are doubtful; see the notes after them.", "values": {"formation_energy_eV_per_atom": -0.668, "energy_above_hull_meV_per_atom": 46, "cohesive_energy_eV_per_atom": 4.1, "band_gap_eV": 0.0, "states_at_fermi_level_per_eV_per_atom": 0.54, "unenhanced_sommerfeld_coefficient_mJ_per_K2_per_mol_of_atoms": 1.28, "density_g_per_cm3": 6.59, "volume_Å3_per_atom": 25.46, "magnetic_order": "antiferromagnetic", "kind_of_order_is_decided_in_this_method": false, "net_moment_μB_per_formula_unit": 0.0, "dimensions_of_bonding": 3, "is_polar": false, "nearest_neighbours_Å": {"Y–Pd": 3.02, "Y–In": 3.28}, "neighbours": {"Y1": "8 In at 3.28 Å and 4 Y at 3.51 Å [cuboctahedron]", "Y2": "8 In at 3.28 Å and 4 Y at 3.51 Å [cuboctahedron]", "Y3": "4 Pd at 3.02 Å, 4 In at 3.29 Å and 5 Y (1 at 3.44 and 4 at 3.51 Å)", "Pd": "8 Y at 3.02 Å and 4 Pd at 3.51 Å", "In1": "8 Y at 3.28 Å and 4 In at 3.51 Å [cuboctahedron]", "In2": "8 Y (4 at 3.28 and 4 at 3.29 Å) and 4 In at 3.51 Å"}, "shortest_distances_of_other_pairs_Å": {"Pd–In": 3.88}, "lowest_mixture_of_other_formulas": [{"formula": "Y11Pd4In9", "space_group": "Cmmm", "share_of_atoms": 0.6, "formation_energy_eV_per_atom": -0.788, "structure_is_by_analogy": true}, {"formula": "Y3In2", "space_group": "I4/mcm", "share_of_atoms": 0.25, "formation_energy_eV_per_atom": -0.592, "structure_is_by_analogy": true}, {"formula": "YIn", "space_group": "Cmcm", "share_of_atoms": 0.15, "formation_energy_eV_per_atom": -0.621, "structure_is_by_analogy": true}], "energy_above_that_mixture_meV_per_atom": 46}, "structure": {"cell": {"a": 3.514, "c": 20.611}, "sites": [["Y", "1a", 0, 0, 0], ["Y", "2g", 0, 0, 0.2084], ["Y", "2g", 0, 0, 0.4165], ["Pd", "1d", 0.5, 0.5, 0.5], ["In", "2h", 0.5, 0.5, 0.1042], ["In", "2h", 0.5, 0.5, 0.3119]], "relaxed_in": "r²SCAN", "before_relaxation": {"source": "a calculated one from the Alexandria database", "space_group": "P4/mmm", "cell": {"a": 3.548, "c": 20.41}, "sites": [["Y", "1a", 0, 0, 0], ["Y", "2g", 0, 0, 0.2079], ["Y", "2g", 0, 0, 0.4157], ["Pd", "1d", 0.5, 0.5, 0.5], ["In", "2h", 0.5, 0.5, 0.1038], ["In", "2h", 0.5, 0.5, 0.311]]}}, "notes_on_the_results": {"notes": ["The YIn in the mixture lies 17 meV per atom below a measured form, which is in space group Pm-3m (COD 1539397).", "The relaxed crystal is itself among the listed phases, one from Alexandria.", "The magnetic order is undecided, since the lowest states are too close to rank with confidence. DFT often gives a metal weak moments that the real one lacks, so this one's may not be real."]}, "run_times": {"relaxation_and_ground_state": ["The learned potential PET-MAD, first guess at the structure, which DFT may not use (10 atoms): 13 s on 4 vCPUs (AMD EPYC).", "r²SCAN single point, 6 runs (10 atoms): from 9 s (128 k-points, light settings) to 23 s (196 k-points, spin-polarised, light settings) on 4 vCPUs (AMD EPYC), summing to 1.8 min.", "r²SCAN single point, 7 runs (spin-polarised): from 16 s (20 atoms, 64 k-points, light settings) to 29 s (20 atoms, 196 k-points) on 16 vCPUs (AMD EPYC), summing to 2.8 min.", "r²SCAN relaxation, 3 runs (spin-polarised): from 16 s (10 atoms, 144 k-points, 4 steps) to 59 s (20 atoms, 196 k-points, 5 steps) on 16 vCPUs (AMD EPYC), summing to 1.8 min.", "r²SCAN single point with band energies (20 atoms, 196 k-points, bands at 74 k-points, spin-polarised): 92 s on 16 vCPUs (AMD EPYC).", "Together these used 1.8 vCPU-hours."]}}